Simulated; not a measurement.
{"film": "hydrogenated amorphous silicon carbide (SiC:H) with 42% H", "guest": "Li", "method": "Plane-wave PAW DFT in our DFT code, at Γ, in fixed periodic cells with one added atom of the guest. Many starts were proposed by a learned potential, and r²SCAN found every structure here, with a cutoff of 330 eV, coarse grids and a held total spin. Energies are single points at those structures, with a free spin and the program's search for lower electronic states, in r²SCAN, r²SCAN+rVV10 and PBEsol at 570 eV, and in HSE06 and DD-PBE0 at 510 eV. (The cutoffs are smooth, and the program's warnings quote their upper ends, 10% higher.) Another method may prefer another site, spin or path than r²SCAN's. DD-PBE0 is PBE0 with 1/ε∞ of exact exchange, here 0.24. A full shell with a wide gap was tested for a magnetic state only in r²SCAN. There is no spin–orbit coupling, and no thermal or zero-point term. A cell's highest filled and lowest empty Kohn–Sham levels are given where they lie at the guest, shifted for its images, which can put them outside the gap.", "cells": "The film is modelled by 5 periodic cells, with no surface, which were chosen from 12 for a low energy and a wide gap. Each was built from chosen groups, with no dangling bond, by Wooten, Winer and Weaire's bond switching on our own rough springs, at a chosen 1.95 g/cm³, so its chemistry is assumed, and a deposited film has more defects. The learned potential PET-MAD-S 1.6 then relaxed each, with or without a brief anneal, and kept whichever of 70 or more local disturbances lowered it, and r²SCAN+rVV10 relaxed it to zero stress. This record uses 3 of them.", "check_against_measurements": "We found no measured energy of solution or charge level to check these against. Ten ions' bonds in silica, two silicate glasses and As₂Se₃ were a mean of 3.7% from those in X-ray absorption, and mostly too long, which missed our mark of 3%. The measured ions have compensating charges nearby, which these lack, and six are in a glass of another composition.", "known_errors": "Cells scatter by a median 0.14 eV, and in 10 trials another seed's first search moved the stablest energy by a mean of 0.15 eV (each about 6% of a typical one), and at worst by 0.65 eV. In cells four times as large, 9 energies at charge +1 moved by a mean of 0.02 eV (about 1%), 16 at +2 by 0.10 eV (2%), and 10 at higher charges by 0.25 eV (5%), and at worst by 0.53 eV. About a tenth of charged sites have a potential that is centred away from the guest, and can be further off. VASP's r²SCAN, at the same structures, differed from 21 energies of solution by a mean of 0.04 eV (1.5%). A search twice as hard found a site over 0.1 eV lower for 16 of 81 charges, and ended that much higher for 3. Real films have rarer and deeper sites, and other defects, than a few small cells do, and their density may differ.", "film_alone": {"atoms_in_a_cell": {"Si": 40, "C": 44, "H": 60}, "density_g_per_cm3": 1.98, "r²SCAN_permittivity_at_Γ_as_a_median_of_three_cells": {"static": 5.76, "optical": 4.25}, "gap_at_Γ_eV": {"r²SCAN": 3.09, "r²SCAN+rVV10": 3.06, "PBEsol": 2.67, "HSE06": 3.7, "DD-PBE0": 4.37}}, "definitions": "An energy of solution is that of moving one atom from its own crystal (bcc Li, relaxed in each semilocal method on a dense mesh), or from the vacuum, to the lowest site found in a cell. Any electrons go to or from the middle of that method's gap. A real contact sets another Fermi level, and each eV higher adds the charge × 1 eV, so a negative energy needn't mean that the metal dissolves. A charge is the whole cell's, and needn't be the guest's oxidation state. Its images are corrected by Kumagai and Oba's scheme. Charges from 0 to +1 were tried. A learned potential relaxed over 100 starts in a cell, in its voids and its bonds, and at each charge r²SCAN relaxed the lowest few and some others. The guest replaces no atom, so a slow reaction with the film could end lower. A charge has values only if r²SCAN leaves no loose electron, hole or spin in the film in at least half of the cells, though the film's own bonds may take up or give a pair of electrons. A level under 0 or over the gap lies in a band. Two of the film's atoms count as bonded up to 0.33 Å over their covalent radii's sum, unless both are Si, Ge, B or P and they share two or more N, O or C neighbours. A bond is listed as broken or made only if their distance also changes by over 0.5 Å, and a metal's contacts with metals, Si or Ge aren't listed.", "stablest_charge_at_mid-gap": {"r²SCAN": "+1", "r²SCAN+rVV10": "+1", "PBEsol": "+1", "HSE06": "+1", "DD-PBE0": "+1"}, "its_mean_energy_of_solution_eV": {"from_its_crystal": {"r²SCAN": 0.06, "r²SCAN+rVV10": 0.0, "PBEsol": 0.01}, "from_the_free_atom": {"r²SCAN": -1.51, "r²SCAN+rVV10": -1.62, "PBEsol": -1.67, "HSE06": -1.52, "DD-PBE0": -1.52}}, "references'_moments_μB": {"the_free_atom": 1.0}, "methods_agree_on": {"the_sign_from_its_crystal": false, "the_sign_from_the_free_atom": true}, "by_charge": {"+1": {"mean_from_its_crystal_eV": {"r²SCAN": 0.06, "r²SCAN+rVV10": 0.0, "PBEsol": 0.01}, "mean_from_the_free_atom_eV": {"r²SCAN": -1.51, "r²SCAN+rVV10": -1.62, "PBEsol": -1.67, "HSE06": -1.52, "DD-PBE0": -1.52}, "r²SCAN_lowest_sites": {"cell 1": {"from_its_crystal_eV": -0.02, "charge_correction_in_that_eV": 0.3, "film's_bonds_changed": "none", "neighbours_Å": "H 1.94, H 2.00, H 2.07, H 2.09", "cell's_moment_μB": 0, "atoms_within_3.6_Å_of_the_guest_xyz": "H -0.43 -1.89 -0.12; H 1.19 0.87 1.35; H -1.85 0.91 -0.17; H -0.40 0.32 -2.02; C 0.57 0.83 -2.06; H 0.48 1.76 -1.48; H 1.50 -1.87 0.56; H -1.22 -0.13 2.28; H -1.05 -1.11 -2.30; Si 2.19 -0.16 -1.85; Si -2.92 0.03 0.43; Si 2.50 1.41 0.76; C 3.18 0.02 -0.23; C -2.32 -0.11 2.21; Si -1.64 -2.74 -0.41; H 3.18 -0.86 0.41; C 1.63 -1.99 -2.22; Si 1.88 -2.81 -0.53; C -3.02 -1.53 -0.56; Si -0.22 -2.22 -2.81"}, "cell 2": {"from_its_crystal_eV": 0.08, "charge_correction_in_that_eV": 0.29, "film's_bonds_changed": "none", "neighbours_Å": "H 1.88, H 1.90, H 1.97, H 2.05, C 2.25", "cell's_moment_μB": 0, "atoms_within_3.6_Å_of_the_guest_xyz": "H 0.90 1.30 1.01; H -0.68 1.69 -0.54; H -0.52 -0.74 1.75; H 1.02 -1.70 -0.51; C 1.58 0.64 -1.48; Si 2.28 1.15 0.41; H -0.83 -1.97 -1.47; C 1.25 -2.25 0.41; Si 0.24 2.03 -1.70; Si -0.26 -2.22 1.59; C -0.76 -1.51 -2.46; Si 0.91 -0.69 -2.81; H -2.60 1.41 1.05; H -2.52 -1.82 0.62; H -1.66 -0.91 -2.59; H 0.03 0.11 3.24; C -2.04 -2.66 1.14"}, "cell 3": {"from_its_crystal_eV": 0.14, "charge_correction_in_that_eV": 0.3, "film's_bonds_changed": {"broken": {"Si–H": 1, "Si–C": 1}, "made": {"Si–Si": 1, "C–H": 1}}, "neighbours_Å": "H 1.86, H 1.99, C 2.27, C 2.54, Si 2.65", "cell's_moment_μB": 0, "atoms_within_3.6_Å_of_the_guest_xyz": "H 0.28 1.15 -1.44; H -1.44 -0.65 -1.21; C 2.08 -0.78 0.47; C -0.59 -2.37 0.69; H -0.04 -0.11 2.57; Si -1.01 -2.10 -1.10; Si 0.99 -1.90 1.56; H -2.16 0.46 1.48; H -1.45 -2.04 1.28; Si 2.15 -1.71 -1.13; C 0.59 -2.20 -2.06; Si 2.89 0.94 0.62; H 1.13 1.95 2.17; Si 1.33 2.12 -1.96; C 0.58 -0.88 3.06; H 0.42 -1.67 -2.99; H -2.92 -1.70 0.75; C 2.16 1.60 2.22; C 2.96 1.68 -1.14"}}}}, "charges_with_no_value": {"0": "In r²SCAN much of the spin lies in the film, away from the guest, in most or all of the cells."}, "doubts": ["Some of these results are doubtful; see the notes after them."], "notes_on_the_results": {"doubts": ["At charge +1 in cell 3, the film ends 1.25 eV lower in r²SCAN once the guest is taken out again, and that gain isn't counted."]}, "run_times": ["the guest's starting places, by geometry alone, 3 runs: 19 to 26 s each on 4 vCPUs (AMD EPYC).", "relaxations with a learned potential, and not DFT, 12 runs (145 atoms): 4 to 31 s each on one shared H100.", "relaxations at each charge, in r²SCAN at the searches' cutoff, in our DFT code, 3 runs (145 atoms): 434 to 1,057 s each on 8 vCPUs (AMD EPYC).", "single points in r²SCAN, then r²SCAN+rVV10, then PBEsol, with the search for lower states, in our DFT code, 6 runs (144 to 145 atoms): 31 to 93 s each on 8 vCPUs (AMD EPYC, Intel Xeon).", "single points in HSE06, then DD-PBE0, with the search for lower states, in our DFT code, 6 runs (144 to 145 atoms): 12 to 20 s each on one H200.", "relaxations of the film with the guest taken out, in r²SCAN at the searches' cutoff, in our DFT code, 4 runs (144 atoms): 57 to 79 s each on 4 vCPUs (AMD EPYC, AMD EPYC 9755).", "relaxations at each charge, in r²SCAN at the searches' cutoff, in our DFT code: 3 s on 4 vCPUs (AMD EPYC).", "single points in r²SCAN, with the search for lower states, in our DFT code, 2 runs (144 atoms): 37 to 47 s each on 8 vCPUs (AMD EPYC, AMD EPYC 9755).", "the free atom in r²SCAN, in our DFT code (1 atoms): 29 s on 8 vCPUs (AMD EPYC).", "the free atom in r²SCAN+rVV10, in our DFT code (1 atoms): 35 s on 8 vCPUs (AMD EPYC).", "the free atom in PBEsol, in our DFT code (1 atoms): 17 s on 8 vCPUs (AMD EPYC).", "the free atom in HSE06, in our DFT code (1 atoms): 22 s on 8 vCPUs (AMD EPYC).", "the free atom in DD-PBE0, in our DFT code (1 atoms): 22 s on 8 vCPUs (AMD EPYC).", "the guest's own crystal, relaxed in r²SCAN, in our DFT code (1 atoms): 8 s on 8 vCPUs (AMD EPYC).", "the guest's own crystal, relaxed in r²SCAN+rVV10, in our DFT code (1 atoms): 10 s on 8 vCPUs (AMD EPYC).", "the guest's own crystal, relaxed in PBEsol, in our DFT code (1 atoms): 7 s on 8 vCPUs (AMD EPYC)."]}